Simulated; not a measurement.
{"material": "amorphous Co₇₄B₁₄Si₇Ti₅", "nominal_atomic_percent": {"B": 14.0, "Co": 74.0, "Si": 7.0, "Ti": 5.0}, "how_its_cells_were_made": "The learned potential PET-OMat-S 1.0 cooled 4 melts of about 100 atoms (starting temperature 2400 to 2600 K) at 65 to 72 K/ps, with its pressure corrected to DFT's, to 45% of their starting temperature, and then to 300 K in a few ps. VASP, in r²SCAN at one k-point, with collinear spin from a ferromagnetic start, then relaxed each glass's atoms and volume at 0 K. So fast a quench leaves more disorder than a real glass has, and the composition may really crystallise or unmix.", "cell": "Number 1 of 4. One cell's values scatter about the glass's.", "atoms_in_the_cell": {"B": 14, "Co": 74, "Si": 7, "Ti": 5}, "structure": {"method": "A learned potential's quench, relaxed in r²SCAN by VASP.", "cubic_cell_side_angstrom": 10.127, "positions_angstrom": {"B": [[9.16, 2.25, 6.17], [2.95, 7.42, 6.96], [2.5, 0.39, 0.79], [7.1, 6.38, 8.64], [8.77, 8.76, 4.39], [1.52, 6.58, 9.55], [9.83, 1.32, 4.71], [2.6, 5.09, 1.73], [4.23, 4.64, 4.47], [1.71, 4.26, 9.02], [4.58, 7.06, 0.12], [0.27, 5.73, 6.58], [9.93, 4.65, 9.03], [6.62, 4.23, 1.36]], "Co": [[3.51, 7.52, 1.87], [0.55, 0.74, 1.02], [5.9, 5.47, 9.95], [1.36, 6.8, 1.69], [6.82, 8.47, 4.87], [6.39, 4.46, 7.76], [6.86, 6.94, 6.73], [1.62, 8.62, 0.16], [2.49, 2.79, 7.86], [0.8, 4.85, 0.59], [5.83, 5.45, 5.51], [4.13, 1.43, 9.81], [5.58, 0.65, 5.48], [9.49, 0.14, 3.16], [0.75, 7.5, 7.94], [7.37, 2.41, 1.92], [1.42, 7.04, 5.63], [8.81, 5.74, 7.88], [4.66, 8.32, 5.92], [7.02, 6.09, 1.98], [0.8, 9.57, 4.87], [1.42, 1.69, 3.41], [3.17, 7.81, 8.84], [1.97, 4.36, 5.43], [4.69, 6.2, 7.85], [1.16, 1.53, 6.17], [2.68, 5.86, 3.58], [3.13, 5.63, 10.04], [7.11, 0.25, 3.46], [8.04, 0.0, 1.25], [7.73, 6.36, 4.21], [4.08, 9.31, 0.35], [6.1, 4.23, 3.43], [7.78, 2.25, 4.52], [2.27, 5.56, 7.6], [9.84, 2.76, 1.79], [5.84, 8.07, 1.42], [9.16, 7.49, 5.94], [9.58, 9.53, 9.45], [8.49, 4.22, 3.05], [3.43, 3.59, 2.97], [8.53, 0.08, 5.74], [7.95, 8.19, 2.67], [4.5, 9.68, 7.98], [5.84, 3.1, 5.6], [5.78, 0.74, 1.43], [10.1, 3.24, 4.63], [5.1, 2.09, 7.78], [8.39, 3.35, 8.26], [2.31, 9.2, 6.69], [8.33, 8.17, 8.11], [9.71, 6.85, 9.94], [3.56, 1.19, 2.26], [3.5, 2.51, 4.95], [3.05, 0.26, 4.56], [5.14, 6.8, 3.69], [0.26, 7.74, 3.6], [4.95, 3.09, 1.29], [4.66, 5.44, 1.86], [9.32, 6.14, 2.11], [9.46, 1.28, 7.9], [6.49, 2.85, 9.66], [1.98, 9.42, 2.5], [0.36, 3.81, 7.19], [8.45, 4.4, 0.39], [5.89, 7.95, 8.97], [4.13, 4.13, 6.7], [4.25, 3.85, 9.08], [2.87, 8.09, 4.23], [7.23, 1.81, 7.02], [10.08, 5.59, 4.45], [0.42, 2.75, 9.45], [3.66, 6.19, 5.64], [1.1, 4.23, 2.88]], "Si": [[0.06, 9.44, 7.11], [6.61, 9.33, 7.0], [7.76, 7.96, 0.26], [8.63, 1.75, 10.08], [9.93, 8.63, 1.5], [5.45, 1.96, 3.48], [3.45, 1.02, 6.68]], "Ti": [[4.86, 9.34, 3.26], [1.86, 0.47, 8.74], [6.53, 0.23, 9.37], [2.33, 2.82, 0.75], [8.22, 4.49, 5.86]]}}, "density": {"method": "The volume that VASP's r²SCAN gave after the learned potential's quench.", "known_error": "Against 31 measured amorphous metals it was 3% high on average, and its root-mean-square error in a change was 9%.", "g_per_cm3": 7.91}}